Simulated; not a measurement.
{"formula": "K2Cd2TeO6", "space_group": "C2/m", "property": "band gap", "method": {"name": "HSE06, without phonons or spin–orbit coupling, but for the values that name the coupling", "program": "dft", "known_error": "In our tests on 31 oxides and halides of Zn, Cd, Ga, In, Ge, Sn or Sb, HSE06's gap was nearly always narrower than the measured one, by 0.55 eV on average."}, "notes": ["HSE06's band edges were sought on its k-mesh, at points where the ground state's bands lie at or near their edges, and where its own levels pointed to a narrower gap. So a place that symmetry doesn't fix is usually taken from those bands, and is only rough.", "The change that spin–orbit coupling makes to the gap is from HSE06 made self-consistent with it.", "Coordinates of k are in the reciprocal axes of the conventional cell."], "values": {"band_gap_eV": 3.36, "gap_type": "indirect", "valence_top_at": "near k = (0.2, 1, −0.21)", "conduction_bottom_at": "Γ", "least_direct_gap_eV": 3.4, "least_direct_gap_at": "Γ", "band_gap_with_spin_orbit_eV": 3.36, "least_direct_gap_with_spin_orbit_eV": 3.4}, "structure": {"cell": {"a": 5.785, "b": 9.704, "c": 6.517, "beta": 109.08}, "sites": [["K", "4g", 0, 0.1797, 0], ["Cd", "4h", 0, 0.3366, 0.5], ["Te", "2c", 0, 0, 0.5], ["O", "4i", 0.2142, 0, 0.3221], ["O", "8j", 0.2044, 0.1444, 0.6796]], "relaxed_in": "r²SCAN", "starting_structure": "a calculated one from the Alexandria database"}, "ground_state": {"method": "r²SCAN", "program": "dft", "energy_above_hull_meV_per_atom": 0, "band_gap_eV": 2.33, "band_gap_with_spin_orbit_eV": 2.33, "magnetic_order": "none"}, "run_times": {"this_property": ["HSE06 single point with band energies, 2 runs (11 atoms): 5 s (3×3×3 k-mesh, bands at 1 k-point) and 30 s (63 k-points, bands at 7 k-points) on 16 vCPUs.", "HSE06+SOC single point with band energies (11 atoms, 3×3×3 k-mesh, bands at 1 k-point): 29 s on 16 vCPUs (AMD EPYC).", "Together these used 17 vCPU-minutes."]}}